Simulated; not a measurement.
{"formula": "Hg2GeSe4", "space_group": "I-4", "property": "infrared spectrum", "method": {"name": "r²SCAN+rVV10, from the harmonic vibrations at Γ and the Born charges, with the response to a field in r²SCAN", "program": "dft", "known_error": "In our tests of r²SCAN on 200 measured infrared and Raman lines of 41 crystals, half of the frequencies were within 1.6% and nine in ten within 7%, soft ones worst, but no intensity was compared with a measurement."}, "notes": ["By symmetry, the optical modes are 3A, seen in Raman spectra alone; and 5B + 5E, seen in both Raman and infrared spectra.", "Only a few kinds of bond are examined in naming a mode's motion, so it may also stretch others.", "The lines are at their harmonic, transverse frequencies. Stability away from Γ wasn't calculated. Intensities are areas, averaged over directions and for a mole of the formula as it's written. A relative one has the largest as 100, and is null where symmetry forbids the line. Brackets give the direction of the field that is absorbed. Only the main shares of the kinetic energy are given.", "The values leave out spin–orbit coupling.", "The remaining notes are on the crystal's structure and ground state.", "Without spin–orbit coupling, a narrow gap in r²SCAN+rVV10 of a compound of Sb, Te, Hg or Tl can be too wide as well as too narrow.", "With spin–orbit coupling a gap in r²SCAN+rVV10 is usually too narrow, so it needn't be nearer the real one than the gap without."], "structure": {"cell": {"a": 5.723, "c": 11.285}, "sites": [["Hg", "2a", 0, 0, 0], ["Hg", "2c", 0, 0.5, 0.25], ["Ge", "2b", 0, 0, 0.5], ["Se", "8g", 0.1909, 0.2611, 0.632]], "relaxed_in": "r²SCAN+rVV10", "starting_structure": "a measured one from the Crystallography Open Database"}, "values": {"infrared_active_lines": 10, "strongest_line_cm-1": 255, "its_intensity_km_per_mol": 446, "total_intensity_km_per_mol": 1301, "highest_polar_longitudinal_frequency_cm-1": 290, "lines": [{"frequency_cm-1": 35, "symmetry": "E (⊥ c)", "relative_intensity": 1, "raman_active": true, "kinetic_energy": "Hg 80%, Se 19%"}, {"frequency_cm-1": 47, "symmetry": "B (∥ c)", "relative_intensity": 1, "raman_active": true, "kinetic_energy": "Hg 86%"}, {"frequency_cm-1": 51, "symmetry": "B (∥ c)", "relative_intensity": 18, "raman_active": true, "kinetic_energy": "Hg 45%, Se 40%"}, {"frequency_cm-1": 82, "symmetry": "E (⊥ c)", "relative_intensity": 22, "raman_active": true, "kinetic_energy": "Se 45%, Hg 32%, Ge 24%"}, {"frequency_cm-1": 136, "symmetry": "A", "relative_intensity": null, "raman_active": true, "kinetic_energy": "Se 100%", "motion": "turns GeSe₄ groups"}, {"frequency_cm-1": 137, "symmetry": "E (⊥ c)", "relative_intensity": 65, "raman_active": true, "kinetic_energy": "Se 78%, Hg 20%", "motion": "stretches Hg–Se"}, {"frequency_cm-1": 161, "symmetry": "E (⊥ c)", "relative_intensity": 17, "raman_active": true, "kinetic_energy": "Se 79%, Hg 17%", "motion": "stretches Hg–Se"}, {"frequency_cm-1": 162, "symmetry": "B (∥ c)", "relative_intensity": 13, "raman_active": true, "kinetic_energy": "Se 95%", "motion": "bends GeSe₄ groups"}, {"frequency_cm-1": 165, "symmetry": "B (∥ c)", "relative_intensity": 13, "raman_active": true, "kinetic_energy": "Se 81%", "motion": "bends GeSe₄ groups"}, {"frequency_cm-1": 167, "symmetry": "A", "relative_intensity": null, "raman_active": true, "kinetic_energy": "Se 100%", "motion": "bends GeSe₄ groups"}, {"frequency_cm-1": 198, "symmetry": "A", "relative_intensity": null, "raman_active": true, "kinetic_energy": "Se 100%", "motion": "stretches Ge–Se symmetrically"}, {"frequency_cm-1": 255, "symmetry": "E (⊥ c)", "relative_intensity": 100, "raman_active": true, "kinetic_energy": "Ge 60%, Se 40%", "motion": "stretches Ge–Se antisymmetrically"}, {"frequency_cm-1": 279, "symmetry": "B (∥ c)", "relative_intensity": 41, "raman_active": true, "kinetic_energy": "Ge 65%, Se 34%", "motion": "stretches Ge–Se antisymmetrically"}]}, "ground_state": {"method": "r²SCAN+rVV10", "program": "dft", "energy_above_hull_meV_per_atom": 0, "magnetic_order": "none"}, "notes_on_the_results": {"notes": ["The Born charges, as means over directions and each element's atoms, are 2.76 for Hg, 2.84 for Ge and −2.09 for Se. A line's dipole needn't follow from the mean Born charges, since their principal values run from −2.85 to −1.20 for Se.", "The remaining notes are on the crystal's structure and ground state.", "An estimate puts this formula's other structure higher. It rests on a stored DFT result in the DFT code's r²SCAN, shifted by a fit to the scale of the DFT code's r²SCAN+rVV10. Only the shift depends on a structure that a learned potential relaxed."]}, "run_times": {"this_property": ["r²SCAN+rVV10 finite-difference Γ-point phonons with their ground state (7 atoms, 200 k-points): 91 s on 16 vCPUs (AMD EPYC).", "r²SCAN DFPT permittivity and Born charges with their ground state (7 atoms, 200 k-points, further k-points of its own for the field's response): 47 s on 16 vCPUs (AMD EPYC).", "Together these used 37 vCPU-minutes."]}}